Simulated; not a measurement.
{"formula": "Mg3P2", "space_group": "Ia-3", "property": "surface energy and band edges", "of": {"face": "(2 1 1)", "terminations": ["half a plane of Mg2P2, with MgP at 0.11 Å beneath it as cut", "half a plane of Mg2P2, with MgP at 0.11 Å beneath it as cut"]}, "method": {"name": "r²SCAN on a slab, with HSE06 for the band edges that are marked so", "program": "dft", "known_error": "In our tests on ten faces, ionisation energies were on average 0.4 eV off in HSE06 and 0.8 in r²SCAN, and up to 1.1 and 1.7 too low (MgO), and seven faces' affinities 0.3 and 0.4 eV off on average, and up to 0.9 and 1.2; the surface energy is untested."}, "notes": ["The band edges are the crystal's own, and leave out the face's states in the gap, which either side may hold.", "The cut leaves half of one plane on each side, and a face that ends in a whole plane can have very different values.", "The cut breaks 12.5 Mg–P (2.53 to 2.63 Å) bonds per nm², for the two new faces together.", "The slab's two sides end in the same planes, but their atoms may lie differently, so its energy and stress are their means, and any pair of numbers has one for each.", "The slab is bare and stoichiometric. A learned potential (PET-OMat) chose its cut and starting positions, from which r²SCAN relaxed it, with its middle held. A reconstruction may have been missed.", "The remaining notes are on the crystal's structure and ground state.", "The gap in r²SCAN is typically 20 to 30% too narrow, by our tests."], "caution": "Some of these results are doubtful; see the notes after them.", "structure": {"cell": {"a": 12.011}, "sites": [["Mg", "48e", 0.1038, 0.1362, 0.6299], ["P", "8a", 0, 0, 0], ["P", "24d", 0.2737, 0, 0.25]], "relaxed_in": "r²SCAN", "starting_structure": "a measured one from the Crystallography Open Database", "slab": {"atoms": 200, "thickness_A": 24.5, "surface_cell": {"a": 10.4, "b": 16.99, "gamma": 90.0}}}, "values": {"mean_surface_energy_J_per_m2": 1.06, "ionisation_energy_eV": [5.62, 5.08], "electron_affinity_eV": [3.66, 3.11], "ionisation_energy_hse06_eV": [5.85, 5.29], "electron_affinity_hse06_eV": [3.61, 3.05], "filled_surface_states_above_valence_top_eV": 0.94, "empty_surface_states_below_conduction_bottom_eV": 0.31, "mean_tensile_surface_stress_averaged_over_directions_N_per_m": -0.1, "outer_atoms_move_out_from_slab_middle_A": [{"P": 0.11, "Mg": -0.7}, {"Mg": -0.23, "P": 0.17}]}, "ground_state": {"method": "r²SCAN", "program": "dft", "energy_above_hull_meV_per_atom": 0, "magnetic_order": "none"}, "notes_on_the_results": {"notes": ["Relaxing forms new Mg–P bonds of 2.58 Å in place of severed ones.", "It moves Mg atoms by up to 2.5 Å, so the values are of a face that has rearranged, and may no longer end as it was cut.", "Another cut of this face gives 1.1 J/m², as the mean of its two sides."]}, "run_times": {"this_property": ["The learned potential PET-OMat, first guess at the structure, which DFT may not use (40 atoms): 7 s on 4 vCPUs (AMD EPYC).", "The learned potential PET-OMat, screening and relaxations of candidate slabs, 4 runs: from 1.7 min (at most 128 atoms, 1 face) to 5.4 min (at most 128 atoms, 6 faces) on 16 vCPUs, summing to 13 min.", "r²SCAN relaxation in a fixed cell, 9 runs (cell with vacuum): from 27 s (120 atoms, 1 k-point, 5 steps) to 10 min (200 atoms, 12 k-points, 5 steps) on 16 vCPUs (AMD EPYC), summing to 30 min.", "r²SCAN single point, 19 runs: from 22 s (80 atoms, 4 k-points, cell with vacuum) to 14 min (200 atoms, 24 k-points, cell with vacuum) on 16 vCPUs (AMD EPYC), summing to 65 min.", "r²SCAN single point, 3 runs (40 atoms): from 18 s (12 k-points) to 38 s (20 k-points) on 4 vCPUs (AMD EPYC), summing to 88 s.", "r²SCAN single point with band energies, 4 runs (cell with vacuum): from 3.1 min (120 atoms, 4 k-points, bands at 14 k-points) to 21 min (200 atoms, 24 k-points, bands at 14 k-points) on 16 vCPUs (AMD EPYC), summing to 39 min.", "r²SCAN single point with band energies, 2 runs (40 atoms, bands at 1 k-point): 15 s (2×2×2 k-mesh) and 21 s (3×3×3 k-mesh) on 4 vCPUs (AMD EPYC).", "HSE06 single point (40 atoms, 3×3×3 k-mesh): 25 s on 32 vCPUs (AMD EPYC).", "HSE06 single point, 4 runs (cell with vacuum): from 2.9 min (80 atoms, 4 k-points) to 16 min (120 atoms, 4 k-points) on 16 vCPUs (AMD EPYC), summing to 26 min.", "Together these used 47 vCPU-hours.", "These runs were for 4 cuts of its faces together."]}}